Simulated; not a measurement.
{"film": "TiSi2", "face": "C54-TiSi₂(131)", "precursor": "Ti(CH3CH(CH3)O)4", "co_reactants": ["SiH2I2"], "about": "A calculated cycle of thermal atomic layer deposition (ALD), in growth on one face of the film itself, so it says nothing of nucleation on another material. Its values are calculated, and use a measurement only where they say so. The precursor and the process may never have been tried, and volatility wasn't calculated. * marks an adsorbed species, (g) a gas and (s) a solid. Formulas show which atoms are joined, and no multiple bonds.", "caveat": "In rev-vdW-DF2's tests of this slab with Cl, CO and an adatom, a finer k-mesh than the energies' moved an energy of adsorption by up to 0.01 eV (0.8%), a wider cell (where the site was the same) by 0.008 eV (0.5%), and more held layers by 0.01 eV (0.7%), where the percentages are of those energies' mean size. By rev-vdW-DF2's static energies this ending would take up more Si even at the film's Si-poor limit, so a lone fragment here binds to a face that would probably be partly covered. The film is taken to be this form of the crystal, though it may grow in another, or be amorphous.", "series": ["Thermal ALD on C54-TiSi₂(131) with SiH2I2, in which the metal's precursor changes", "Thermal ALD on C54-TiSi₂(131) from Ti(CH3CH(CH3)O)4, in which the co-reactant changes", "Thermal ALD from Ti(CH3CH(CH3)O)4 and SiH2I2, in which the film or its face changes"], "conditions": "Ti(CH3CH(CH3)O)4 at 10 Pa for 2 s, then SiH2I2 at 100 Pa for 10 s, each followed by 5 s in vacuum.", "method": {"slab": "The slab was cut from the crystal at rev-vdW-DF2's lattice (a = 4.805, b = 8.267, c = 8.541 Å), and is 7.5 Å thick, with its lowest 50% of atoms held and Si and Ti outermost. In rev-vdW-DF2 its surface energy is 10% above that of the lowest face that was tried, (111), at chemical potentials midway between those of the film's equilibria with its two neighbouring solids.", "dft": "Plane-wave PAW DFT in our DFT code. Each adsorbed fragment and each step was calculated alone on a slab about 11 to 14 Å wide. Learned potentials proposed poses and paths, and rev-vdW-DF2 gave the structures and the adsorbates' harmonic vibrations. r²SCAN+rVV10, optB88-vdW and RPBE are single points on those. optB88-vdW is close kin to rev-vdW-DF2, so their agreement shows little. RPBE has no dispersion, and can leave a molecule unbound on those structures, which acts as a false barrier to its landing, so its kinetics means little for bulky precursors.", "network": "The steps were listed by rule: the loss of each ligand, the scissions of small fragments, chosen transfers of H and of ligands, and the ways to volatile products. A step outside that list may be faster. A metal complex or silane that any of our cycles doses is taken only in the pose in which it lands, even where a step makes it on the face. Some have a form that is lower by 0.2 to about 2 eV, so such a step can be far too slow. A larger ligand breaks down only by the one or two routes that a rough search with the learned potential PET-MAD found easiest, and takes H in one order. That choice matters: for one Ru precursor, adding other cycles' carbon fragments cut the growth 7 to 600 times, and the precursor's own deposition thousands of times.", "rates": "Harmonic transition-state theory, on the adsorbates' own modes less a saddle's lowest, with those under 50 cm⁻¹ raised to that, and ideal gases with their full entropy. There's no tunnelling, and equivalent paths count once. Diffusion and a molecule's landing in its adsorbed state are assumed to have no barrier. An atom joins or leaves a solid, with no barrier, as a bare adatom. On a flat face a lone one usually lies well above the solid, so the last ligand may leave more easily at a real step or island. A metal atom can also do so with one of the face's O, as at a kink, and in a further run with one halogen. Either can give etching, which may or may not be real. Where DFT's layers of a compound film's own elements, or of Al or Zn, gather into islands, atoms also pass straight between those and the solids, which can speed etching as well as growth, though a step's values are a lone adatom's. Other atoms first have to leave theirs.", "simulation": "Our own mean-field rate equations, with 15 sites a nm² and nothing fitted to measurements, ran from the clean face for up to 100 cycles. Residues can go on building up for thousands, so even a growth that isn't marked as still changing may later fall, or stop. By-products never return, one with a metal, Si or B but no C or H leaves no faster than its vapour pressure in that functional allows (where it isn't also a reactant, and the calculated solids and 100 Pa of O2 can make it up; RPBE's is often many powers of ten above the others', and can give false etching), and the face keeps its structure. In a cycle, residues stay on top and block the face, and a solid that their chemical potentials favour is only noted. The precursor was also run by itself, on the steps that all its cycles on this face share, and once more with its metal's carbides, nitrides, oxides and phosphides free to grow and one atomic layer of the film within reach. Any carbon of its own can also become graphite, with no barrier, in a third such run, and in no other. In those three its own O, and its N except on a nitride, are crowded as its other fragments are. No other solid has a surface of its own, so the model can miss the growth of an oxide that ends a real window. The cycles ended sooner only where they repeated exactly, or were very slow to integrate. Any others are marked as still changing if their deposit varied by over 5% plus 0.005 atoms a nm² in the last 30, unless they swing. A swing's mean can depend on the time steps. The metal and each calculated compound of the film's two elements can grow, with no barrier to nucleation or to mixing, though a bare metal atom reaches a compound only through its pure solid, and one atomic layer of the earlier film can react in each cycle, or in the whole of a reactant's run by itself. Many windows rest on that depth. Si or B that nothing takes up stays adsorbed, so its dose limits itself by assumption. Bare foreign adatoms that are under 1e-20 a site name no solid, unless the face also holds islands of them, or bare carbon chains. A gas whose solids weren't calculated is assumed to have another halide's vapour pressure: TiI3 takes TiBr3's and TiI4 takes TiBr4's. In rev-vdW-DF2 at 300 °C, 37 pairs of one metal's like chlorides, bromides and iodides, of which at least one was under 100 Pa, differed by a mean 0.8 powers of ten (6% of the free energy of vaporisation), and Mo's and Rh's fluorides by up to 4.", "crowding": "A fragment's binding weakens as in DFT's layers of it, or of one with the same two or more atoms other than H, and steeply beyond the densest, which a small cell can make too sharp for a large ligand. Any other, and NH3, is raised by the layer's spreading pressure times its van der Waals footprint, and if it's volatile by at most its binding. Any attraction in DFT's layers is left out, unless single atoms gather into islands. A gas with a calculated vapour pressure counts as volatile above 1e-4 Pa, a sharp switch that can itself start or stop the growth. Only this cycle's own layers lend their curves, so another cycle on this face may crowd the same fragment differently. A molecule that may lie on top of the layer takes almost no room, so one that evaporates slowly can pile up past a layer. A metal complex's saddle is raised as its reactants are, and any other by the mean of its two sides. There are no hydrogen bonds between unlike species, so NH3 and H2O are hindered too much. In 5678 of our rev-vdW-DF2 calculations of a fragment or a saddle in a layer of another, made after this rule was chosen, the mean rise was 0.52 eV, and 0.80 eV by this rule, whose mean error was 0.50 eV (77% of the rises' mean size). 40% of those layers were of O, CO, Cl or F, and 75% on pure metals. A full layer can jam, since a step's products need their whole size in it, which can give a false lack of growth. Growth can be very sensitive to those sizes: making one residue 7% smaller cut one cycle's a hundredfold, and giving fragments that differ only in H their own sizes, in place of one, moved some onsets by over 200 K, in several functionals alike. The model also assumes that H crowds only H, that bare metal atoms crowd only each other, that a co-reactant's own O, N, halogen, Si, B, Al or Zn species crowd only each other (but for O beside a halide or oxide precursor), and that all the rest crowd each other. In DFT's layers those groups do crowd each other. The assumption stands in for a real layer's defects and for reactions on top of it, so the groups' amounts can add up to more than a real face holds. One further run has a single group. Where a layer was calculated in two cells, and its lone fragment binds more strongly in the wider one than in the narrower, that gain is left out, as is any smaller repulsion."}, "checks_against_measurements": ["This model missed our pass mark against published processes (70% of each outcome right, and temperatures within 50 K, better than guessing their median and 75% in order). So did an earlier version, whose cases guided its changes. It ran at its own doses, on flat faces, and is fitted to no case, but wasn't built blind to any. Growth counted, self-limited or not, at any temperature that the paper tried, unless one foreign solid stayed favoured. The figures are rev-vdW-DF2's. Its new cases are too few for a pass. Of 6 processes that grew the metal, it grew it in 3, but all of those are just old cases with one more dose. In 6 that grew an oxide or a nitride, it grew no metal, but nothing else either. For 7 precursors, its temperatures of decomposition were a mean 219 K from the published ones (42% of the absolute temperature; +162 K with its sign), or 120 K (23%; +40 K) if their carbon can become graphite, against 85 K for guessing their median. Many of the published ones are only upper bounds, and one is disputed. On the old cases, which are no test of the changes, it grew the metal in 19 of the 24 that did (RPBE in 4, and rev-vdW-DF2 in 2 if every adsorbate crowds every other), and wrongly in 3 of the 11 that didn't. It was off by 78 K (16%; +58 K) in 18 lowest reported temperatures of growth, against 47 K for guessing, and by 267 K (50%; +255 K) in 8 of decomposition, or 126 K (24%; +37 K) with graphite, against 86 K. Temperatures outside 50 to 650 °C count as those ends, and without graphite 9 of the 15 precursors didn't decompose below 650 °C. Most of the processes that grew the metal burn the ligands of Ru, Rh or Ir, and none confirms the model's growth from a chloride, or of a silicide or an aluminide.", "The model also missed our pass mark on published processes for Co, Cu, Ni, Pt, W and four nitrides, with no silicide or aluminide among them. They were listed beforehand, but the model was then changed after runs on closely related cycles, and a few weren't calculated. In rev-vdW-DF2 it grew the metal in 13 of 15 that did (7 if every adsorbate crowds every other, and 4 in RPBE), though two of those were only a Cu precursor's own decomposition. The count stayed at 13 until more of nitrogen's steps were added, which made it 14, but that came after these results had been seen, so the gain is no test. It grew the metal in just 2 of 12 more that had been set aside as poorer tests. It grew a conducting nitride in 2 of 10 that did, and only from 450 °C. Of 28 that gave an oxide, another nitride or nothing, it wrongly grew the conductor in 11 (4 with that crowding), and nothing in 14. With O₂ or O₃ as the only co-reactant, all 12 processes of Co, Cu, Ni and W really gave oxides, but it gave the metal in 7. It was off by a mean 122 K (23% of the absolute temperature; +89 K with its sign) in 11 lowest reported temperatures of growth, most of all on the nitrides, against 79 K for guessing their median. In 11 temperatures of decomposition, many only bounds and none on Cu or Ni, it was off by 264 K (51%; +264 K), or 135 K (26%; +84 K) with graphite, against 66 K. Those figures count as 650 °C the 2 that didn't grow below that, and the 7 that didn't decompose (1 with graphite).", "Against the tabulated enthalpies of 26 whole reactions of 12 precursors (halides, carbonyls and RuO₄), for each molecule of precursor, the mean absolute error was 1.57 eV (47% of the mean size) in rev-vdW-DF2, 1.59 (47%) in r²SCAN+rVV10, 1.94 (57%) in optB88-vdW and 1.76 (52%) in RPBE. Every one was too far uphill in every method, so the methods' spread doesn't show this error. VASP repeated three of them in all but RPBE, and was a further 0.05 to 0.36 eV uphill (2% to 13% of the error). In rev-vdW-DF2, 93 differences between them of over 0.3 eV (5.1 on average) were 15% off, and 95% had the right sign. So rev-vdW-DF2 missed our pass mark (0.5 eV and 15%). For 3 that burn two precursors' ligands, the mean absolute error was 5.53 eV (8.9% of the mean size) in rev-vdW-DF2, 4.46 (7.1%) in r²SCAN+rVV10, 5.67 (9.1%) in optB88-vdW and 4.88 (7.8%) in RPBE. So rev-vdW-DF2 missed our pass mark (the same).", "Against 15 barriers of small molecules on Ru, Rh, Ir and NiAl, derived from measurements (three are those of functionals that match molecular beams, one of them RPBE), the mean absolute error was 0.41 eV (46% of the mean size) in rev-vdW-DF2, 0.50 (55%) in r²SCAN+rVV10, 0.35 (39%) in optB88-vdW and 0.16 (18%) in RPBE. On average rev-vdW-DF2 put the 7 from the gas 0.56 eV (77%) too low, the 5 splittings on the surface 0.29 eV (31%) too low and the 3 recombinations 0.28 eV (22%) too high. In rev-vdW-DF2, 29 differences between them of over 0.2 eV (0.87 on average) were 58% off, and 86% had the right sign. So rev-vdW-DF2 missed our pass mark (0.2 eV and 25%, with differences under 50% off and 85% right in sign). RPBE met it. Trends between faces are barely tested. No measured case had a halogen, a precursor or a large ligand, or was on Mo or a silicide.", "Against 9 binding energies of H, O and small molecules on Ru, Rh and Ir, derived from measurements, the mean absolute error was 0.33 eV (29% of the mean size) in rev-vdW-DF2, 0.49 (43%) in r²SCAN+rVV10, 0.33 (29%) in optB88-vdW and 0.29 (25%) in RPBE. In rev-vdW-DF2, all of them were too strong. RPBE's error is mostly that of NH₃ and two alkanes, which it binds too weakly or not at all. In rev-vdW-DF2, 7 differences between them of over 0.2 eV (0.61 on average) were 25% off, and 100% had the right sign. So rev-vdW-DF2 missed our pass mark (0.2 eV and 25%, with differences under 50% off and 85% right in sign). Trends between faces are barely tested. No measured case had a halogen, a precursor or a large ligand, or was on Mo or a compound."], "this_network": {"fragments": 88, "steps": {"with a saddle": 123, "with no saddle on their lowest proposed path": 6, "with an estimated top": 1, "dropped, since a fragment of theirs falls apart by itself": 2, "left out for want of a value": 1}, "layers": 16, "left_out": ["SiI* + H* → HI* + Si*"]}, "how_steps_are_given": "Each functional's list is the reaction energy and the barrier (electronic, in eV), and log10 of the rate constant per second at 200, 300 and 400 °C. All are for the bare face, and count from reactants that lie apart, so crowding changes them. A rate is the constant times each reactant's coverage, and a landing's is for one site at its dose's pressure. The bonds and the prefactor are rev-vdW-DF2's, and the prefactor goes with the electronic barrier at 300 °C. The lists of fastest steps rank only scissions, chosen transfers and desorption, and not additions or most other reverse steps, which may be faster.", "cycle": {"simulation": "rev-vdW-DF2's at 400 °C", "outcome": "no growth of TiSi2, with solid SiC favoured", "route": "A closed route for one unit of film, which doesn't run at any useful rate. It's pieced together from the commonest steps in any of that simulation's cycles, with a preference for taking up a co-reactant and for ordinary by-products.", "net": {"reaction": "Ti(CH3CH(CH3)O)4(g) + 4 SiH2I2(g) → TiSi2(s) + 2 SiI4(g) + 4 CH3C(CH3)O(g) + 6 H2(g)", "electronic energy, and free energy at 200, 300 and 400 °C with each gas at 1 bar, in eV": {"rev-vdW-DF2": [5.16, 0.0, -0.91, -1.82], "r²SCAN+rVV10": [5.92, 0.76, -0.15, -1.06], "optB88-vdW": [5.74, 0.58, -0.33, -1.24], "RPBE": [4.65, -0.51, -1.42, -2.33]}, "agreement": "The functionals agree on the sign at 300 °C, where they differ by up to 1.27 eV, or 181% of its mean size.", "by_other_methods": {"about": "Enthalpy at 298 K, partly from measurement. The gases and the solid's free atoms are in each method, in Gaussians, with rev-vdW-DF2's vibrations. The atoms condense by their elements' measured enthalpies of sublimation (CRC Handbook, 2000), and a compound forms from its elements in rev-vdW-DF2. It has no spin–orbit coupling, whose lowering of a heavy atom would put deposition further downhill. No rate or simulation uses it. Against the tabulated enthalpies of 12 reductions of gaseous halides and oxides by H₂, the mean absolute error was 0.46 eV (20% of the mean size) in ωB97M-V, 0.55 (23%) in ωB97M(2) and 0.35 (15%) in CCSD(T). So ωB97M-V missed our pass mark (0.5 eV and 15%). On the 26 reactions by which the slabs' methods were checked, the mean absolute error was 0.72 eV (21% of the mean size) in ωB97M-V, 0.85 (25%) in ωB97M(2) and 0.32 (9.4%) in CCSD(T). On the 3 that burn ligands, the mean absolute error was 1.68 eV (2.7% of the mean size) in ωB97M-V, 1.68 (2.7%) in ωB97M(2) and 0.32 (2.1%) in CCSD(T) (on the 1 that gave a value). No scored case had Rh or Ir.", "enthalpy_at_25_°C_eV": {"ωB97M-V": 4.14, "ωB97M(2)": 4.42}}}, "doses": [{"dose": "Ti(CH3CH(CH3)O)4", "sum": "Ti(CH3CH(CH3)O)4(g) + 2 Si* → TiSi2(s) + 4 CH3C(CH3)O(g) + 2 H2(g)", "steps": [{"step": "Ti(CH3CH(CH3)O)4(g) → Ti(CH3CH(CH3)O)4*", "rev-vdW-DF2": [-3.74, 0.0, 3.7, 3.6, 3.6], "r²SCAN+rVV10": [-4.0, 0.0, 3.7, 3.6, 3.6], "optB88-vdW": [-4.01, 0.0, 3.7, 3.6, 3.6], "RPBE": [-1.05, 0.0, 3.7, 3.6, 2.7]}, {"step": "Ti(CH3CH(CH3)O)4* → Ti(CH3CH(CH3)O)3* + CH3CH(CH3)O*", "rev-vdW-DF2": [-1.42, 0.15, 11.1, 11.4, 11.6], "r²SCAN+rVV10": [-1.41, 0.21, 10.5, 10.9, 11.2], "optB88-vdW": [-1.36, 0.17, 11.0, 11.3, 11.5], "RPBE": [-1.82, 0.02, 12.5, 12.5, 12.6], "bonds_at_the_saddle": "Ti–O 2.78 Å", "log10_prefactor": 12.8}, {"step": "Ti(CH3CH(CH3)O)3* → Ti(CH3CH(CH3)O)2* + CH3CH(CH3)O*", "rev-vdW-DF2": [0.25, 1.35, -1.8, 0.7, 2.5], "r²SCAN+rVV10": [0.28, 1.45, -2.8, -0.1, 1.8], "optB88-vdW": [0.28, 1.35, -1.8, 0.7, 2.5], "RPBE": [0.24, 1.44, -2.7, -0.1, 1.8], "bonds_at_the_saddle": "Ti–O 2.70 Å", "log10_prefactor": 12.6}, {"step": "Ti(CH3CH(CH3)O)2* → Ti(CH3CH(CH3)O)(CH3C(CH3)O)* + H*", "rev-vdW-DF2": [0.41, 0.91, 4.2, 5.6, 6.6], "r²SCAN+rVV10": [0.45, 0.96, 3.7, 5.2, 6.3], "optB88-vdW": [0.43, 0.99, 3.4, 4.9, 6.0], "RPBE": [0.55, 1.11, 2.1, 3.9, 5.2], "bonds_at_the_saddle": "C–H 1.65 Å", "log10_prefactor": 13.6}, {"step": "Ti(CH3CH(CH3)O)(CH3C(CH3)O)* → Ti(CH3CH(CH3)O)* + CH3C(CH3)O*", "rev-vdW-DF2": [1.02, 1.92, -6.4, -2.8, -0.3], "r²SCAN+rVV10": [1.15, 2.02, -7.6, -3.8, -1.1], "optB88-vdW": [1.05, 1.87, -5.9, -2.4, 0.0], "RPBE": [1.08, 1.78, -5.0, -1.6, 0.7], "bonds_at_the_saddle": "Ti–O 3.25 Å", "log10_prefactor": 14.0}, {"step": "Ti(CH3CH(CH3)O)* → Ti* + CH3CH(CH3)O*", "rev-vdW-DF2": [0.6, 0.69, 5.5, 6.8, 7.8], "r²SCAN+rVV10": [0.67, 0.76, 4.9, 6.3, 7.3], "optB88-vdW": [0.58, 0.67, 5.8, 7.1, 7.9], "RPBE": [0.51, 0.57, 6.8, 7.9, 8.6], "bonds_at_the_saddle": "Ti–O 3.16 Å", "log10_prefactor": 12.9}, {"step": "CH3CH(CH3)O* → CH3C(CH3)O* + H*", "times": "3", "rev-vdW-DF2": [0.44, 1.1, 2.9, 4.7, 5.9], "r²SCAN+rVV10": [0.49, 1.12, 2.7, 4.5, 5.8], "optB88-vdW": [0.48, 1.14, 2.5, 4.3, 5.6], "RPBE": [0.81, 1.25, 1.3, 3.4, 4.8], "bonds_at_the_saddle": "C–H 1.90 Å", "log10_prefactor": 14.3}, {"step": "CH3C(CH3)O* → CH3C(CH3)O(g)", "times": "4", "rev-vdW-DF2": [2.02, 2.02, -2.3, 1.3, 3.8], "r²SCAN+rVV10": [2.11, 2.11, -3.2, 0.6, 3.2], "optB88-vdW": [2.1, 2.1, -3.1, 0.6, 3.2], "RPBE": [0.98, 0.98, 8.8, 10.5, 11.6], "log10_prefactor": 19.1}, {"step": "2 H* → H2*", "times": "2", "rev-vdW-DF2": [0.09, 0.53, 7.7, 8.7, 9.4], "r²SCAN+rVV10": [0.08, 0.51, 8.0, 8.9, 9.5], "optB88-vdW": [0.07, 0.58, 7.2, 8.2, 9.0], "RPBE": [0.02, 0.5, 8.0, 8.9, 9.6], "bonds_at_the_saddle": "H–H 1.12 Å", "log10_prefactor": 13.3}, {"step": "H2* → H2(g)", "times": "2", "rev-vdW-DF2": [0.39, 0.39, 10.4, 10.9, 11.3], "r²SCAN+rVV10": [0.43, 0.43, 9.9, 10.5, 11.0], "optB88-vdW": [0.38, 0.38, 10.4, 11.0, 11.3], "RPBE": [0.17, 0.17, 12.7, 12.8, 12.9], "log10_prefactor": 14.3}, {"step": "Ti* → Ti(s)", "reaction_energy_eV": {"rev-vdW-DF2": -0.28, "r²SCAN+rVV10": -0.21, "optB88-vdW": -0.27, "RPBE": -0.27}}, {"step": "1/2 Ti(s) + Si* → 1/2 TiSi2(s)", "times": "2", "reaction_energy_eV": {"rev-vdW-DF2": -0.21, "r²SCAN+rVV10": -0.22, "optB88-vdW": -0.13, "RPBE": -0.18}}]}, {"dose": "SiH2I2", "sum": "4 SiH2I2(g) → 2 SiI4(g) + 4 H2(g) + 2 Si*", "steps": [{"step": "SiH2I2(g) → SiH2I2*", "times": "4", "rev-vdW-DF2": [-2.29, 0.0, 4.7, 4.6, 4.6], "r²SCAN+rVV10": [-2.24, 0.0, 4.7, 4.6, 4.6], "optB88-vdW": [-2.28, 0.0, 4.7, 4.6, 4.6], "RPBE": [-0.97, 0.0, 4.7, 4.6, 4.6]}, {"step": "SiH2I2* → SiH2I* + I*, with no saddle by assumption", "times": "4", "note": "Many starts of SiH2I2* fell apart as they relaxed on the learned potential PET-MAD, so the simulation lets it split and rejoin with no saddle, beside any path that has one. DFT didn't test that.", "reaction_energy_eV": {"rev-vdW-DF2": -1.09, "r²SCAN+rVV10": -1.14, "optB88-vdW": -1.1, "RPBE": -1.15}}, {"step": "SiH2I* → SiHI* + H*", "times": "2", "rev-vdW-DF2": [-0.2, 0.56, 7.6, 8.5, 9.2], "r²SCAN+rVV10": [-0.37, 0.46, 8.6, 9.4, 9.9], "optB88-vdW": [-0.14, 0.6, 7.1, 8.1, 8.8], "RPBE": [-0.21, 0.51, 8.1, 8.9, 9.5], "bonds_at_the_saddle": "Si–H 2.05 Å", "log10_prefactor": 13.4}, {"step": "SiH2I* → SiH2* + I*", "times": "2", "note": "Its lowest proposed path had no saddle. Any further barrier is the height of a pose on that path over the lowest one.", "rev-vdW-DF2": [-0.71, 0.0, 13.0, 13.1, 13.1], "r²SCAN+rVV10": [-0.92, 0.0, 13.0, 13.1, 13.1], "optB88-vdW": [-0.72, 0.0, 13.0, 13.1, 13.1], "RPBE": [-0.81, 0.0, 13.0, 13.1, 13.1], "log10_prefactor": 13.1}, {"step": "SiHI* → SiI* + H*", "times": "2", "rev-vdW-DF2": [-0.04, 0.35, 9.8, 10.4, 10.8], "r²SCAN+rVV10": [0.06, 0.42, 9.1, 9.8, 10.3], "optB88-vdW": [-0.04, 0.39, 9.4, 10.1, 10.6], "RPBE": [-0.02, 0.36, 9.7, 10.4, 10.8], "bonds_at_the_saddle": "Si–H 2.06 Å", "log10_prefactor": 13.5}, {"step": "SiI* + I* → SiI2*", "times": "2", "note": "In DFT further bonds parted beyond its top.", "rev-vdW-DF2": [1.29, 1.29, -0.7, 1.7, 3.5], "r²SCAN+rVV10": [1.4, 1.4, -1.9, 0.8, 2.7], "optB88-vdW": [1.26, 1.26, -0.4, 2.0, 3.8], "RPBE": [1.21, 1.21, 0.1, 2.4, 4.1], "bonds_at_the_saddle": "Si–I 2.84 Å", "log10_prefactor": 13.1}, {"step": "SiI2* + I* → SiI3*", "times": "2", "rev-vdW-DF2": [0.37, 0.4, 8.4, 9.1, 9.6], "r²SCAN+rVV10": [0.46, 0.51, 7.2, 8.2, 8.8], "optB88-vdW": [0.44, 0.46, 7.8, 8.6, 9.2], "RPBE": [0.53, 0.56, 6.6, 7.7, 8.4], "bonds_at_the_saddle": "I–Si 3.16 Å", "log10_prefactor": 12.6}, {"step": "SiI3* + I* → SiI4(g)", "times": "2", "note": "No minimum was found for SiI4*, whose pieces stand for it.", "rev-vdW-DF2": [4.29, 4.29, -28.5, -20.7, -15.3], "r²SCAN+rVV10": [4.25, 4.25, -28.1, -20.4, -15.0], "optB88-vdW": [4.36, 4.36, -29.1, -21.2, -15.7], "RPBE": [2.66, 2.66, -11.1, -6.3, -3.0], "log10_prefactor": 17.1}, {"step": "SiH2* → SiH* + H*", "times": "2", "rev-vdW-DF2": [0.02, 0.31, 10.5, 11.0, 11.4], "r²SCAN+rVV10": [0.13, 0.35, 10.1, 10.7, 11.1], "optB88-vdW": [0.03, 0.34, 10.2, 10.7, 11.2], "RPBE": [0.09, 0.32, 10.4, 10.9, 11.3], "bonds_at_the_saddle": "Si–H 2.15 Å", "log10_prefactor": 13.7}, {"step": "SiH* → Si* + H*", "times": "2", "rev-vdW-DF2": [-0.06, 0.19, 11.5, 11.9, 12.1], "r²SCAN+rVV10": [-0.04, 0.22, 11.2, 11.6, 11.8], "optB88-vdW": [-0.04, 0.22, 11.2, 11.6, 11.8], "RPBE": [-0.04, 0.19, 11.6, 11.9, 12.1], "bonds_at_the_saddle": "Si–H 1.98 Å", "log10_prefactor": 13.5}, {"step": "2 H* → H2*", "times": "4", "values": "as above"}, {"step": "H2* → H2(g)", "times": "4", "values": "as above"}]}]}, "competing_reactions": {"fastest_steps_of_each_reactant_and_ligand": {"Ti(CH3CH(CH3)O)4*": [{"step": "Ti(CH3CH(CH3)O)4* → Ti(CH3CH(CH3)O)3* + CH3CH(CH3)O*", "values": "as above"}, {"step": "Ti(CH3CH(CH3)O)4* → Ti(CH3CH(CH3)O)3(CH3C(CH3)O)* + H*", "rev-vdW-DF2": [0.19, 1.24, 1.1, 3.1, 4.6], "r²SCAN+rVV10": [0.24, 1.29, 0.6, 2.8, 4.2], "optB88-vdW": [0.26, 1.32, 0.3, 2.5, 4.0], "RPBE": [0.86, 1.54, -2.1, 0.5, 2.3], "bonds_at_the_saddle": "C–H 1.80 Å", "log10_prefactor": 14.1}, {"step": "Ti(CH3CH(CH3)O)4* → Ti(CH3CH(CH2)O)(CH3CH(CH3)O)3* + H*", "rev-vdW-DF2": [0.16, 1.36, -0.8, 1.5, 3.1], "r²SCAN+rVV10": [0.14, 1.42, -1.4, 1.0, 2.6], "optB88-vdW": [0.27, 1.48, -2.0, 0.4, 2.2], "RPBE": [0.59, 1.8, -5.5, -2.4, -0.2], "bonds_at_the_saddle": "C–H 1.66 Å", "log10_prefactor": 13.4}, {"step": "Ti(CH3CH(CH3)O)4* → Ti(CH3CH(CH3)O)4(g)", "rev-vdW-DF2": [3.74, 3.74, -17.5, -10.8, -6.0], "r²SCAN+rVV10": [4.0, 4.0, -20.4, -13.1, -8.0], "optB88-vdW": [4.01, 4.01, -20.4, -13.1, -8.0], "RPBE": [1.05, 1.05, 11.0, 12.8, 13.1], "log10_prefactor": 22.1}], "SiH2I2*": [{"step": "SiH2I2* → SiH2I* + I*", "rev-vdW-DF2": [-1.09, 0.08, 11.6, 11.7, 11.8], "r²SCAN+rVV10": [-1.14, 0.04, 12.1, 12.1, 12.2], "optB88-vdW": [-1.1, 0.1, 11.4, 11.6, 11.7], "RPBE": [-1.15, 0.07, 11.8, 11.9, 12.0], "bonds_at_the_saddle": "I–Si 3.33 Å", "log10_prefactor": 12.5}, {"step": "SiH2I2* → SiHI2* + H*", "rev-vdW-DF2": [-0.53, 0.33, 10.3, 10.9, 11.2], "r²SCAN+rVV10": [-0.53, 0.36, 10.1, 10.6, 11.1], "optB88-vdW": [-0.48, 0.4, 9.6, 10.3, 10.7], "RPBE": [-0.51, 0.37, 10.0, 10.6, 11.0], "bonds_at_the_saddle": "Si–H 2.12 Å", "log10_prefactor": 13.8}, {"step": "SiH2I2* → SiH2I2(g)", "rev-vdW-DF2": [2.29, 2.29, -6.8, -2.7, 0.1], "r²SCAN+rVV10": [2.24, 2.24, -6.3, -2.3, 0.5], "optB88-vdW": [2.28, 2.28, -6.8, -2.7, 0.2], "RPBE": [0.97, 0.97, 7.2, 8.8, 10.0], "log10_prefactor": 17.4}], "CH3CH(CH3)O*": [{"step": "CH3CH(CH3)O* → CH3CHCH3* + O*", "rev-vdW-DF2": [-0.91, 1.04, 3.0, 4.7, 6.0], "r²SCAN+rVV10": [-1.08, 0.93, 4.1, 5.6, 6.7], "optB88-vdW": [-0.9, 1.03, 3.0, 4.8, 6.0], "RPBE": [-0.53, 1.34, -0.2, 2.1, 3.7], "bonds_at_the_saddle": "C–O 2.18 Å", "log10_prefactor": 13.9}, {"step": "CH3CH(CH3)O* → CH3C(CH3)O* + H*", "values": "as above"}, {"step": "CH3CH(CH3)O* → CH3CH(CH2)O* + H*", "rev-vdW-DF2": [0.16, 1.33, -0.4, 1.7, 3.2], "r²SCAN+rVV10": [0.14, 1.4, -1.2, 1.1, 2.7], "optB88-vdW": [0.26, 1.37, -0.8, 1.4, 2.9], "RPBE": [0.55, 1.69, -4.2, -1.4, 0.5], "bonds_at_the_saddle": "C–H 1.72 Å", "log10_prefactor": 13.4}]}, "the_precursor_alone": {"about": "One dose and purge of the precursor on the clean face at 400 °C, in rev-vdW-DF2's simulation.", "gases_given_off_less_taken_up_per_nm2": {"H2(g)": 16, "CH3C(CH3)O(g)": 4.0, "Ti(CH3CH(CH3)O)4(g)": -2.1, "CH3CHCH2(g)": 0.49, "C2H2(g)": 0.045}, "left_on_each_nm2": {"C2*": 5.7, "O*": 4.3, "Si*": 2.9}, "one_of_its_routes": "TiSi2(s) + Ti(CH3CH(CH3)O)4(g) → 2 TiSi(s) + 2 CH3C(CH3)O(g) + 8 H2(g) + 3 C2* + 2 O*", "steps": [{"step": "Ti(CH3CH(CH3)O)4(g) → Ti(CH3CH(CH3)O)4*", "values": "as above"}, {"step": "Ti(CH3CH(CH3)O)4* → Ti(CH3CH(CH3)O)3* + CH3CH(CH3)O*", "values": "as above"}, {"step": "Ti(CH3CH(CH3)O)3* → Ti(CH3CH(CH3)O)2* + CH3CH(CH3)O*", "values": "as above"}, {"step": "Ti(CH3CH(CH3)O)2* → Ti(CH3CH(CH2)O)(CH3CH(CH3)O)* + H*", "rev-vdW-DF2": [0.29, 0.83, 4.9, 6.1, 7.0], "r²SCAN+rVV10": [0.32, 0.86, 4.5, 5.9, 6.8], "optB88-vdW": [0.33, 0.9, 4.1, 5.5, 6.5], "RPBE": [0.54, 0.93, 3.8, 5.3, 6.3], "bonds_at_the_saddle": "C–H 1.63 Å", "log10_prefactor": 13.4}, {"step": "Ti(CH3CH(CH2)O)(CH3CH(CH3)O)* → Ti(CH3CH(CH3)O)* + CH3CH(CH2)O*", "rev-vdW-DF2": [0.86, 1.61, -4.2, -1.2, 0.9], "r²SCAN+rVV10": [0.93, 1.76, -5.8, -2.5, -0.2], "optB88-vdW": [0.93, 1.58, -3.9, -1.0, 1.1], "RPBE": [0.84, 1.64, -4.6, -1.5, 0.6], "bonds_at_the_saddle": "Ti–O 3.86 Å", "log10_prefactor": 12.9}, {"step": "Ti(CH3CH(CH3)O)* → Ti(CH3CH(CH2)O)* + H*", "rev-vdW-DF2": [0.36, 0.6, 7.5, 8.4, 9.0], "r²SCAN+rVV10": [0.29, 0.62, 7.3, 8.2, 8.9], "optB88-vdW": [0.35, 0.64, 7.1, 8.0, 8.7], "RPBE": [0.39, 0.68, 6.6, 7.6, 8.3], "bonds_at_the_saddle": "C–H 1.49 Å", "log10_prefactor": 13.6}, {"step": "Ti(CH3CH(CH2)O)* → Ti* + CH3CH(CH2)O*", "rev-vdW-DF2": [0.4, 0.87, 2.7, 4.3, 5.5], "r²SCAN+rVV10": [0.52, 1.06, 0.7, 2.7, 4.1], "optB88-vdW": [0.49, 0.89, 2.5, 4.2, 5.4], "RPBE": [0.67, 0.99, 1.5, 3.3, 4.6], "bonds_at_the_saddle": "Ti–O 3.06 Å", "log10_prefactor": 12.0}, {"step": "CH3CH(CH2)O* → CH3CH(CH)O* + H*", "times": "2", "rev-vdW-DF2": [0.4, 0.92, 4.6, 6.1, 7.1], "r²SCAN+rVV10": [0.45, 0.99, 3.8, 5.4, 6.6], "optB88-vdW": [0.4, 0.96, 4.2, 5.7, 6.8], "RPBE": [0.51, 1.04, 3.3, 5.0, 6.2], "bonds_at_the_saddle": "C–H 1.76 Å", "log10_prefactor": 14.1}, {"step": "CH3CH(CH3)O* → CH3C(CH3)O* + H*", "times": "2", "values": "as above"}, {"step": "CH3CH(CH)O* → CH3CHCH* + O*", "times": "2", "rev-vdW-DF2": [-1.42, 0.68, 6.3, 7.6, 8.4], "r²SCAN+rVV10": [-1.52, 0.78, 5.2, 6.6, 7.7], "optB88-vdW": [-1.42, 0.64, 6.8, 7.9, 8.8], "RPBE": [-1.13, 0.69, 6.2, 7.4, 8.3], "bonds_at_the_saddle": "C–O 2.07 Å", "log10_prefactor": 13.5}, {"step": "CH3C(CH3)O* → CH3C(CH3)O(g)", "times": "2", "values": "as above"}, {"step": "CH3CHCH* → CH2CHCH* + H*", "times": "2", "rev-vdW-DF2": [0.1, 0.32, 10.4, 10.9, 11.2], "r²SCAN+rVV10": [0.14, 0.33, 10.3, 10.8, 11.1], "optB88-vdW": [0.08, 0.34, 10.2, 10.7, 11.0], "RPBE": [0.13, 0.37, 10.0, 10.5, 10.9], "bonds_at_the_saddle": "C–H 1.67 Å", "log10_prefactor": 13.7}, {"step": "CH2CHCH* → CHCHCH* + H*", "times": "2", "rev-vdW-DF2": [0.11, 0.68, 6.5, 7.5, 8.3], "r²SCAN+rVV10": [0.13, 0.68, 6.4, 7.5, 8.2], "optB88-vdW": [0.14, 0.75, 5.7, 6.9, 7.7], "RPBE": [0.28, 0.84, 4.7, 6.1, 7.0], "bonds_at_the_saddle": "C–H 1.44 Å", "log10_prefactor": 13.5}, {"step": "CHCHCH* → C2H2* + CH*", "times": "2", "rev-vdW-DF2": [0.02, 1.26, 0.6, 2.9, 4.5], "r²SCAN+rVV10": [-0.16, 1.32, 0.0, 2.3, 4.0], "optB88-vdW": [-0.07, 1.28, 0.5, 2.7, 4.3], "RPBE": [-0.02, 1.25, 0.8, 3.0, 4.5], "bonds_at_the_saddle": "C–C 1.92 Å", "log10_prefactor": 13.9}, {"step": "2 CH* → C2H2*", "rev-vdW-DF2": [0.04, 1.18, 0.7, 2.9, 4.4], "r²SCAN+rVV10": [0.25, 1.38, -1.4, 1.1, 2.9], "optB88-vdW": [0.15, 1.29, -0.4, 2.0, 3.6], "RPBE": [-0.13, 1.12, 1.4, 3.4, 4.9], "bonds_at_the_saddle": "C–C 2.20 Å", "log10_prefactor": 13.3}, {"step": "C2H2* → CHC* + H*", "times": "3", "rev-vdW-DF2": [0.58, 1.34, 1.3, 3.4, 5.0], "r²SCAN+rVV10": [0.66, 1.48, -0.3, 2.1, 3.9], "optB88-vdW": [0.64, 1.41, 0.5, 2.8, 4.5], "RPBE": [0.77, 1.52, -0.7, 1.8, 3.6], "bonds_at_the_saddle": "C–H 1.78 Å", "log10_prefactor": 15.2}, {"step": "CHC* → C2* + H*", "times": "3", "rev-vdW-DF2": [0.15, 0.93, 4.2, 5.8, 6.9], "r²SCAN+rVV10": [0.16, 0.99, 3.6, 5.3, 6.5], "optB88-vdW": [0.17, 0.98, 3.7, 5.3, 6.5], "RPBE": [0.21, 1.0, 3.5, 5.2, 6.4], "bonds_at_the_saddle": "C–H 1.62 Å", "log10_prefactor": 14.0}, {"step": "2 H* → H2*", "times": "8", "values": "as above"}, {"step": "H2* → H2(g)", "times": "8", "values": "as above"}, {"step": "Ti* → Ti(s)", "values": "as above"}, {"step": "TiSi2(s) → TiSi(s) + Si*", "times": "2", "reaction_energy_eV": {"rev-vdW-DF2": -0.51, "r²SCAN+rVV10": -0.6, "optB88-vdW": -0.61, "RPBE": -0.53}}, {"step": "1/2 Ti(s) + Si* → 1/2 TiSi2(s)", "times": "2", "values": "as above"}]}, "by_thermodynamics": {"about": "Each reactant's most favourable overall reaction by itself or with the film, whatever its rate, among the calculated solids and this network's gases, by rev-vdW-DF2's free energy at 300 °C.", "Ti(CH3CH(CH3)O)4": {"reaction": "13/3 TiSi2(s) + Ti(CH3CH(CH3)O)4(g) → 2 SiO2(s) + 20/3 SiC(s) + 16/3 TiC(s) + 14 H2(g)", "electronic energy, and free energy at 200, 300 and 400 °C with each gas at 1 bar, in eV": {"rev-vdW-DF2": [-6.44, -15.76, -17.06, -18.38], "r²SCAN+rVV10": [-7.43, -16.75, -18.05, -19.36], "optB88-vdW": [-8.14, -17.47, -18.76, -20.08], "RPBE": [-1.7, -11.02, -12.32, -13.64]}, "agreement": "The functionals agree on the sign at 300 °C, where they differ by up to 6.44 eV, or 39% of its mean size."}, "SiH2I2": {"reaction": "1/2 TiSi2(s) + SiH2I2(g) → 2 Si(s) + 1/2 TiI4(g) + H2(g)", "electronic energy, and free energy at 200, 300 and 400 °C with each gas at 1 bar, in eV": {"rev-vdW-DF2": [-0.34, -0.53, -0.57, -0.6], "r²SCAN+rVV10": [-0.32, -0.51, -0.55, -0.59], "optB88-vdW": [-0.55, -0.74, -0.78, -0.82], "RPBE": [-0.18, -0.37, -0.41, -0.44]}, "agreement": "The functionals agree on the sign at 300 °C, where they differ by up to 0.37 eV, or 64% of its mean size."}}, "decomposition_in_the_gas": {"method": "Single points in Gaussian bases in our DFT code, on PBE0-D3(BJ) structures, for the single steps that a search with the learned potential OrbMol-v2 found likeliest. Saddles have transition-state theory's rates, and bonds that break without one a ceiling, from rejoining at every collision. The rates are for 10 Pa of the vapour in 100 Pa of N2, and are forward ones alone, so less is lost where the products rejoin. Surfaces, chains and routes of several steps aren't counted, and can be far faster. Against 5 measured rates of silanes' and aluminium alkyls' eliminations at high pressure, the rates were off by a mean factor of 18.1 in ωB97M-V, 19.8 in PBE0-D3(BJ) and 86.0 in r²SCAN-D4. As free-energy barriers, in ωB97M-V, 8 differences between them of over 0.2 eV (0.68 on average) were 29% off, and 100% had the right sign. So ωB97M-V missed our pass mark (tenfold, with differences under 50% off and 85% right in sign). No transition metal's rate was checked, nor the slowing at low pressure. These rates aren't in the simulation.", "Ti(CH3CH(CH3)O)4": {"fastest_at_400_°C": "Ti(CH3CH(CH3)O)4 → TiH(CH3CH(CH3)O)3 + CH3C(CH3)O", "log10 of the calculated channels' forward rate per second at 200, 300 and 400 °C": {"ωB97M-V": [-7.2, -3.5, -0.9], "PBE0-D3(BJ)": [-8.4, -4.5, -1.8], "r²SCAN-D4": [-7.6, -3.8, -1.2], "ωB97M(2)": [-7.8, -4.0, -1.3]}}, "SiH2I2": {"fastest_at_400_°C": "SiH2I2 → SiHI + HI", "log10 of the calculated channels' forward rate per second at 200, 300 and 400 °C": {"ωB97M-V": [-13.2, -8.7, -5.7], "PBE0-D3(BJ)": [-14.2, -9.5, -6.2], "r²SCAN-D4": [-14.1, -9.3, -6.1], "ωB97M(2)": [-13.8, -9.3, -6.1], "CCSD(T)": [-13.5, -9.0, -5.8]}}}}, "simulated_growth": {"about": "Simulated every 25 °C. Growth is the metal's atoms a nm² in the last cycle, and counts from 0.15. It's unlimited, as in chemical vapour deposition, if it's over 30 or if a dose of the precursor by itself still deposits over a quarter as much after 200 to 1,900 s of it, on the shared steps, which lack any traps or routes that this cycle's add. That deposit may then still be changing, by tenfold or more. What one reactant deposits otherwise is named at about that share, and etching is a net loss of the metal. Such rates assume an endless supply of gas. Self-limited growth needn't be saturated, since the cycle may clear the residues that stop a reactant by itself. A window is where growth is self-limited, the metal's share of the deposit is within 9 at.% of the film's, the precursor doesn't go on depositing with its residues, and no foreign solid is named. One is named only if it's favoured at the end of every dose (in unlimited growth, of the precursor's), among the elements and the incomplete set of compounds, nearly all binary, that were calculated. The face also has to hold over one atom a nm² of each of its foreign elements, even if only in whole ligands, so a solid may be favoured within a window too. Of several, the one that gains most for each of its atoms is named, though another may be more stable. All four functionals put every checked deposition from a halide, a carbonyl or RuO4 too far uphill, by about half of its enthalpy's mean size, so a lack of growth, or etching, may be false even where they agree.", "doubt": "Any metal from the precursor by itself grows at this compound face's rates, though it would soon cover the face, so such growth may be false. The precursor's carbon has no sink in the model's main runs, so any that stays shuts the face, and limits the growth by assumption. A lack of deposition by the precursor alone, or a window's upper end, is therefore no sign that it's stable. In the other limit, if its carbon can also become graphite with no barrier, which may be too easy, the precursor alone first goes on depositing at 300 °C in rev-vdW-DF2. Only bare C atoms and chains become graphite, so any other fragments can jam the face, and delay that by over 100 K. Near or below the simulated amounts of Si*, DFT's layers rebuild the face or react, so their saturation is unsure, and a real face may go on reacting.", "rev-vdW-DF2": {"°C": [100, 150, 200, 250, 300, 350, 400], "Ti in a cycle": [0, 0, 0, 0, 0, 0, 0], "Si in a cycle": [0, 0, 0, 0.0076, 0, 0, 0], "Ti from the precursor alone, with no sink for its carbon": [0, 0, 0, 0.013, 0, 0, 0], "Ti from the precursor alone, if its residues can form solids, and its carbon graphite, with no barrier": [0, 0, 0, 0.02, 0.19, 0.025, 12], "still_changing_in_the_last_cycle": "250 and 475 to 550 °C", "C left in broken ligands by its first dose": [4.1, 4.2, 0.45, 4.7, 11, 11], "at_400_°C_where_the_cycles_give_no_growth": {"left_on_each_nm2": {"Si*": 15, "C2*": 5.9, "O*": 4.5}, "most_limiting_step": "C* + O* → CO*, in the dose and purge of SiH2I2. Its barrier on the bare face is 2.01 eV. Made ten times faster both ways, it raises the growth a few cycles later from 0.00058 to 0.0043, the most of 3 tried that pile up no residue. Over the last 20 of 200 more cycles the mean growth is 0.0042 with that haste, and 0.00056 without."}}, "r²SCAN+rVV10": {"°C": [100, 150, 200, 250, 300, 350, 400], "Ti in a cycle": [0, 0, 0, 0, 0, 0, 0], "Si in a cycle": [0, 0, 0, 0, 0, 0, 0], "Ti from the precursor alone, with no sink for its carbon": [0, 0, 0, 0, 0.016, 0, 0], "Ti from the precursor alone, if its residues can form solids, and its carbon graphite, with no barrier": [0, 0, 0, 0, 0.026, 0.14, 0.03], "still_changing_in_the_last_cycle": "300 and 575 to 600 °C", "C left in broken ligands by its first dose": [4.2, 4.1, 3.5, 1.5, 5.8, 7.4, 11], "at_400_°C_where_the_cycles_give_no_growth": {"left_on_each_nm2": {"Si*": 14, "C2*": 5.8, "O*": 4.7}, "most_limiting_step": "C* + O* → CO*, in the dose and purge of SiH2I2. Its barrier on the bare face is 2.32 eV. Made ten times faster both ways, it raises the growth a few cycles later from 3.9e-06 to 6e-06, the most of 5 tried that pile up no residue. Over the last 20 of 200 more cycles the mean growth is 3e-05 with that haste, and 3.2e-06 without."}}, "optB88-vdW": {"°C": [100, 150, 200, 250, 300, 350, 400], "Ti in a cycle": [0, 0, 0, 0, 0, 0.019, 0.019], "Si in a cycle": [0, 0, 0, 0, 0.0086, 0.039], "Ti from the precursor alone, with no sink for its carbon": [0, 0, 0, 0.02, 0, 0, 0], "Ti from the precursor alone, if its residues can form solids, and its carbon graphite, with no barrier": [0, 0, 0, 0.035, 0.65, 3.4, 21], "still_changing_in_the_last_cycle": "225 to 250 and 350 to 450 °C", "C left in broken ligands by its first dose": [4.2, 4.2, 0.44, 4.6, 9.1, 11, 12], "at_400_°C_where_the_cycles_give_no_growth": {"left_on_each_nm2": {"O*": 14, "Si*": 14, "C2*": 1.2}, "most_limiting_step": "C* + O* → CO*, in the dose and purge of SiH2I2. Its barrier on the bare face is 2.08 eV. Made ten times faster both ways, it raises the growth a few cycles later from 0.01 to 0.036, the most of 8 tried that pile up no residue. Over the last 20 of 200 more cycles the mean growth is 0.024 with that haste, and 0.0017 without."}}, "RPBE": {"°C": [100, 150, 200, 250, 300, 350, 400], "Ti in a cycle": [0, 0, 0.052, 0.24, 0, 0, 0], "Si in a cycle": [0, 0, 0.1, 0.48, 0.0086, 0, 0], "Ti from the precursor alone, with no sink for its carbon": [0, 0, 0.017, 0, 0, 0, 0], "the same if its residues can form solids": [0, 0, 0.017, 0.0052, 0.45, 3.7], "Ti from the precursor alone, if its residues can form solids, and its carbon graphite, with no barrier": [0, 0, 0.017, 0.46, 2.9, 13, 45], "still_changing_in_the_last_cycle": "225 to 350 °C", "earlier_cycles_that_did_grow_where_the_last_doesn't,_if_ten_or_more": {"275 °C": 66, "300 °C": 42, "325 °C": 22, "350 °C": 15, "375 °C": 13, "400 °C": 11}, "C left in broken ligands by its first dose": [0, 0, 0.019, 0.037, 0.13, 1.0, 1.6], "at_200_°C_where_the_cycles_give_no_growth": {"left_on_each_nm2": {"Si*": 7.8, "SiI*": 1.8, "Ti(CH3CH(CH3)O)3*": 1.3, "O*": 0.086}, "most_limiting_step": "Ti(CH3CH(CH3)O)3* → Ti(CH3CH(CH3)O)2* + CH3CH(CH3)O*, in the dose and purge of SiH2I2. Its barrier on the bare face is 1.44 eV. Made ten times faster both ways, it raises the growth a few cycles later from 0.051 to 0.43, the most of 26 tried that pile up no residue. Over the last 20 of 200 more cycles the mean growth is 0.26 with that haste, and 0.049 without."}}, "rev-vdW-DF2, if every adsorbate crowds every other": {"50 to 75 °C": "no growth of TiSi2", "100 to 125 °C": "no growth of TiSi2, with solid SiC favoured", "150 to 200 °C": "no growth of TiSi2, with solid SiO2 favoured", "225 to 250 °C": "no growth of TiSi2, with solid SiC favoured", "275 to 600 °C": "no growth of TiSi2, with solid SiO2 favoured", "625 to 650 °C": "no growth of TiSi2"}, "rev-vdW-DF2, if a metal atom can join or leave the film with one halogen, as at a kink": {"50 to 650 °C": "no growth of TiSi2, with solid SiC favoured"}}, "one_simulated_cycle": {"about": "Cycle 100 of rev-vdW-DF2's simulation at 400 °C, on each nm². Only the largest amounts are given.", "doses": [{"dose": "Ti(CH3CH(CH3)O)4", "gases_given_off_less_taken_up": {}, "left_after_its_purge": {"Si*": 15, "C2*": 5.9, "O*": 4.5}, "change_in_solids": {}}, {"dose": "SiH2I2", "gases_given_off_less_taken_up": {"SiH2I2(g)": -0.039, "H2(g)": 0.039, "SiI2(g)": 0.036}, "left_after_its_purge": {"Si*": 15, "C2*": 5.9, "O*": 4.5}, "change_in_solids": {}}]}, "simulated_window_up_to_400_°C": {"rev-vdW-DF2": "none", "r²SCAN+rVV10": "none", "optB88-vdW": "none", "RPBE": "none", "agreement": "No functional has one.", "rev-vdW-DF2, if every adsorbate crowds every other": "none", "rev-vdW-DF2, if the steps whose tops weren't found have no barrier": "none", "rev-vdW-DF2, if a metal atom can join or leave the film with one halogen, as at a kink": "none", "self-limited growth, without the window's other conditions": {"rev-vdW-DF2": "none", "r²SCAN+rVV10": "none", "optB88-vdW": "none", "RPBE": "225 to 250 °C"}}}